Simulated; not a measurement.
{"formula": "Cr5Te2Se6", "space_group": "C2/m", "property": "relaxed structure and formation energy", "method": {"name": "r²SCAN", "program": "dft", "known_error": "On magnetic metals in our tests, it missed measured formation enthalpies by 0.08 eV per atom and volumes by 2% on average. Its competing phases and elements may have used any of our builds. Put on one zero, their energies agreed within 0.13 meV per atom in nine of ten, but about one magnetic run in fifty ended in another state."}, "notes": ["A learned potential took the relaxation's first steps, and DFT finished it. No distortion of lower symmetry was looked for, except any that an order of spins or orbitals brings, so the crystal may be unstable against one.", "The values with spin–orbit coupling rest on a further run, with no atom moved and the spins started along c. All the others leave it out.", "The hull is built from a list of measured and predicted phases of these elements, in the same method. Most of those were relaxed by a learned potential and then loosely by DFT, which in a few left the potential's cell as it was.", "In our tests the cohesive energies of 22 transition metals missed by 0.4 eV per atom on average, and a compound carries its elements' errors in proportion.", "The states at the Fermi level are averaged over about 0.1 eV.", "A label such as Cr1 counts that element's sites, in the structure's order.", "Without a U, r²SCAN can turn an insulating sulfide or selenide with moments into a metal, as r²SCAN did GaV₄S₈ in our tests, though most such metals had no gap in HSE06 either.", "r²SCAN can give a metal moments that are too large, or that the real one lacks, and can choose the wrong order.", "r²SCAN's large moments on Cr made several metals' volumes over 5% too large in our tests."], "structure": {"cell": {"a": 11.835, "b": 7.356, "c": 8.718, "beta": 132.57}, "sites": [["Cr", "2a", 0, 0, 0], ["Cr", "4h", 0, 0.2576, 0.5], ["Cr", "4i", 0.2643, 0, 0.0014], ["Te", "4i", 0.4388, 0, 0.6637], ["Se", "4i", 0.0243, 0, 0.3219], ["Se", "8j", 0.2154, 0.2377, 0.1654]], "relaxed_in": "r²SCAN", "before_relaxation": {"source": "a calculated one from the Open Quantum Materials Database", "space_group": "C2/m", "cell": {"a": 11.703, "b": 7.348, "c": 8.625, "beta": 132.35}, "sites": [["Cr", "2a", 0, 0, 0], ["Cr", "4h", 0, 0.2602, 0.5], ["Cr", "4i", 0.2651, 0, 0.0038], ["Te", "4i", 0.4356, 0, 0.6624], ["Se", "4i", 0.0251, 0, 0.3246], ["Se", "8j", 0.2147, 0.2394, 0.1663]]}}, "values": {"formation_energy_eV_per_atom": -0.691, "energy_above_hull_meV_per_atom": 40, "cohesive_energy_eV_per_atom": 3.55, "band_gap_eV": 0.0, "states_at_fermi_level_per_eV_per_atom": 0.32, "unenhanced_sommerfeld_coefficient_mJ_per_K2_per_mol_of_atoms": 0.75, "density_g_per_cm3": 5.88, "volume_Å3_per_atom": 21.5, "magnetic_order": "ferromagnetic", "kind_of_order_is_decided_in_this_method": true, "net_moment_μB_per_formula_unit": 14.16, "formation_energy_with_spin_orbit_eV_per_atom": -0.691, "band_gap_with_spin_orbit_eV": 0.0, "states_at_fermi_level_with_spin_orbit_per_eV_per_atom": 0.31, "dimensions_of_bonding": 3, "is_polar": false, "nearest_neighbours_Å": {"Cr–Se": 2.52, "Cr–Te": 2.64}, "neighbours": {"Cr1": "6 Se (4 at 2.58 and 2 at 2.62 Å) [CrSe₆ octahedron, angles 85 to 95°]", "Cr2": "4 Se (2 at 2.56 and 2 at 2.59 Å) and 2 Te at 2.67 Å [CrSe₄Te₂ octahedron, angles 85 to 96°]", "Cr3": "5 Se (2 at 2.52, 2 at 2.56 and 1 at 2.57 Å) and 1 Te at 2.64 Å [CrSe₅Te octahedron, angles 86 to 100°]", "Te": "3 Cr (1 at 2.64 and 2 at 2.67 Å)", "Se1": "4 Cr (1 at 2.57, 2 at 2.59 and 1 at 2.62 Å)", "Se2": "4 Cr (1 at 2.52, 2 at 2.56 and 1 at 2.58 Å)"}, "shortest_distances_of_other_pairs_Å": {"Cr–Cr": 3.12}, "lowest_mixture_of_other_formulas": [{"formula": "Cr2Se3", "space_group": "R-3", "share_of_atoms": 0.769, "formation_energy_eV_per_atom": -0.834, "structure_is_from": "the Materials Project"}, {"formula": "Cr5Te8", "space_group": "C2/m", "share_of_atoms": 0.143, "formation_energy_eV_per_atom": -0.444, "structure_is_from": "the Materials Project"}, {"formula": "CrTe3", "space_group": "P2_1/c", "share_of_atoms": 0.088, "formation_energy_eV_per_atom": -0.293, "structure_is_from": "the Materials Project"}], "energy_above_that_mixture_meV_per_atom": 40}, "notes_on_the_results": {"notes": ["Through its 6 Se, Cr1 shares faces with 2 Cr, and corners with 12 Cr (Cr–Se–Cr 130 to 133°). Through its 2 Te and 4 Se, Cr2 shares edges with 6 Cr, and corners with 4 Cr (Cr–Se–Cr 132 to 133°). Through its 1 Te and 5 Se, Cr3 shares a face with 1 Cr, edges with 6 Cr, and corners with 2 Cr (Cr–Se–Cr 130°).", "The formation energy is relative to antiferromagnetic bcc Cr, trigonal Te and trigonal Se.", "Another structure of this formula, one from OQMD in space group C2/m too but with its atoms arranged differently, lies 19 meV per atom below the crystal. That structure has a formation energy of −0.710 eV per atom and 21.9 Å³ per atom, and is listed with 13 atoms in its primitive cell. On its own mesh of k-points, that structure's gap is zero in r²SCAN (a full calculation may find another magnetic order, and a gap that differs by about 1 eV)."]}, "run_times": {"relaxation_and_ground_state": ["The learned potential PET-OMat, first guess at the structure, which DFT may not use (13 atoms): 16 s on 4 vCPUs (AMD EPYC).", "r²SCAN single point (13 atoms, 32 k-points, spin-polarised): 29 s on 4 vCPUs (Intel Xeon).", "r²SCAN single point, 28 runs (spin-polarised): from 14 s (26 atoms, 90 k-points, light settings) to 1.8 min (26 atoms, 180 k-points) on 16 vCPUs, summing to 19 min.", "r²SCAN relaxation, 2 runs (spin-polarised): 38 s (13 atoms, 150 k-points, 6 steps) and 1.7 min (26 atoms, 75 k-points, 5 steps) on 16 vCPUs (Intel Xeon).", "r²SCAN single point with band energies, 2 runs (13 atoms, 360 k-points, spin-polarised): 92 s (bands at 10 k-points) and 2.4 min (bands at 227 k-points) on 16 vCPUs (Intel Xeon).", "r²SCAN single point with density of states (13 atoms, 72 k-points, 576-point k-mesh for the density of states, spin-polarised): 48 s on 16 vCPUs (Intel Xeon).", "r²SCAN+SOC single point with density of states (13 atoms, 72 k-points, 576-point k-mesh for the density of states): 3.3 min on 16 vCPUs (Intel Xeon).", "Together these used 7.8 vCPU-hours."]}}